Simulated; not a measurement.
{"guest": "Sn", "face": "MnP-type RhSi(011)", "about": "Sn in place of Rh, from the face inwards. That bears on whether it gathers at the face of a growing film of RhSi, or is buried in it. The face was cut from the crystal with a = 5.57, b = 3.11, c = 6.39 Å, with Si outermost.", "method": "Plane-wave PAW DFT in VASP 6.6.1, with its usual datasets at 450 eV. rev-vdW-DF2 made the structures, from the proposals of the learned potential PET-MAD. RPBE, BEEF-vdW and r²SCAN+rVV10 are single points on those, with all lengths scaled to each one's own lattice. The face is an ideal one, in a small cell with no other defect, and energies are electronic unless they say otherwise. The slab is Rh32Si32, 9.8 Å thick with its lowest 20 atoms held, in a cell of 0.79 nm² by 23.6 Å. Its k-mesh is 3×3 for structures and 4×4 shifted for energies, which are extrapolated from a Gaussian smearing of 0.2 eV, and have a dipole correction. The slab's runs have no spin, and each state was tested for a magnet from one start in rev-vdW-DF2. Against rev-vdW-DF2's, lengths are +0.8% in RPBE, +0.5% in BEEF-vdW, -0.5% in r²SCAN+rVV10. The guest is counted from solid α-Sn, and the atom that it replaces from solid Rh, which needn't be in equilibrium with this compound.", "search": "One Rh atom was replaced in each of 3 of its planes. At each site, PET-MAD relaxed 32 starts up to 1.5 Å off the site, and DFT the lowest one or two that stayed within 2.4 Å of it and left the other atoms on theirs. Any structure in which whole planes of the film had slid was set aside, even if lower, since these values are for the unfaulted film. The guest may be lower between the atoms, on top of the face, or where a neighbour has filled the site, none of which is sought here, and nor is any barrier.", "known_errors": ["Our check against measurements, mostly quoted ones, had only lone atoms in pure metals, with no halogen and only two on a lattice site. It added the interstitials' zero-point energies. For the deepest H's energy against the enthalpy of solution in the bulk, in 14 cases (H), rev-vdW-DF2 was off by a mean 0.11 eV (24% of their mean size), and by 21% in the changes between them, which met our mark. The first figure is 42% in RPBE, 52% in BEEF-vdW and 23% in r²SCAN+rVV10. For the face's state against the deepest, beside the enthalpy of segregation, in 15 cases (C, S, Si and H), rev-vdW-DF2 was off by a mean 0.29 eV (23% of their mean size), and by 56% in the changes between them, which missed our mark. The first figure is 25% in RPBE, 25% in BEEF-vdW and 30% in r²SCAN+rVV10. Those on a lattice site were off by 0.70 eV (50%) and 0.75 eV (79%), against measurements that we had marked beforehand as weak.", "In random samples, the differences between a case's states and tops moved by a mean 0.01 eV (1% of their mean size) and at most 0.10 eV, in 174 cases, with two more k-points each way in rev-vdW-DF2. Lone atoms' formation energies then moved by a mean 0.01 eV (1% of their mean size) and at most 0.14 eV, in 171 cases. The Bader charges' grid wasn't tested.", "Our DFT code, a second code with its own datasets, differed on the energies between states and tops by a mean 0.02 eV (1% of their mean size) and at most 0.14 eV, in 122 cases, and in r²SCAN+rVV10 by a mean 0.02 eV (1% of their mean size) and at most 0.15 eV, in 122 cases. It didn't repeat the formation energies.", "On lattice sites, a larger slab moved those differences in rev-vdW-DF2 by a mean 0.11 eV (13% of their mean size) and at most 0.53 eV, in 18 cases, and the formation energies by a mean 0.09 eV (5% of their mean size) and at most 0.59 eV, in 20 cases.", "Between the atoms, a larger slab moved those differences in rev-vdW-DF2 by a mean 0.08 eV (4% of their mean size) and at most 0.37 eV, in 9 cases, and the formation energies by a mean 0.05 eV (4% of their mean size) and at most 0.20 eV, in 9 cases.", "With three times the starts, on the same potential, 1 of 119 states and 1 of 15 tops were new or over 0.05 eV lower."], "sites": [{"site_under_the_outermost_atoms_Å": 0.5, "the_guest_lies": "beside or over the vacancy, rather than in it", "formation_energy_eV": {"rev-vdW-DF2": 1.14, "RPBE": 1.41, "BEEF-vdW": 1.36, "r²SCAN+rVV10": 1.43, "range": "0.29 eV, 22% of their mean size", "signs": "agree"}, "energy_over_that_at_3.3_Å_eV": {"rev-vdW-DF2": -1.72, "RPBE": -1.58, "BEEF-vdW": -1.7, "r²SCAN+rVV10": -1.61, "range": "0.14 eV, 8% of their mean size", "signs": "agree"}, "in_rev-vdW-DF2": {"move_off_the_site_Å": 1.5, "height_over_the_clean_face's_outermost_atoms_Å": 0.87, "nearest_neighbours_Å": {"Rh": [2.74, 3.24], "Si": [2.78, 2.89, 2.94, 3.2]}, "bader_charge_e": 0.47, "largest_move_of_a_film_atom_Å": 0.26, "it_and_its_neighbours_Å": "Sn 0.00 0.00 0.87; Rh 1.82 1.34 -0.67; Si 0.66 -2.57 0.04; Si -2.56 -1.02 0.00; Si -0.46 1.76 -1.43; Si 2.07 -0.91 -1.40; Rh -2.61 1.25 -0.58"}}, {"site_under_the_outermost_atoms_Å": 0.8, "the_guest_lies": "beside or over the vacancy, rather than in it", "formation_energy_eV": {"rev-vdW-DF2": 1.25, "RPBE": 1.52, "BEEF-vdW": 1.47, "r²SCAN+rVV10": 1.52, "range": "0.27 eV, 19% of their mean size", "signs": "agree"}, "energy_over_that_at_3.3_Å_eV": {"rev-vdW-DF2": -1.62, "RPBE": -1.47, "BEEF-vdW": -1.59, "r²SCAN+rVV10": -1.53, "range": "0.15 eV, 10% of their mean size", "signs": "agree"}, "in_rev-vdW-DF2": {"move_off_the_site_Å": 1.81, "height_over_the_clean_face's_outermost_atoms_Å": 0.97, "nearest_neighbours_Å": {"Rh": [2.77, 3.19], "Si": [2.81, 2.83, 3.04, 3.29]}, "bader_charge_e": 0.45, "largest_move_of_a_film_atom_Å": 0.31, "it_and_its_neighbours_Å": "Sn 0.00 0.00 0.97; Rh 0.87 2.19 -0.50; Si -2.72 0.24 0.27; Si -0.24 -2.67 0.06; Si 1.87 0.14 -1.43; Rh 1.95 -2.05 -0.50; Si -1.30 1.83 -1.45"}}, {"site_under_the_outermost_atoms_Å": 3.3, "the_guest_lies": "in the site", "formation_energy_eV": {"rev-vdW-DF2": 2.86, "RPBE": 2.99, "BEEF-vdW": 3.06, "r²SCAN+rVV10": 3.05, "range": "0.20 eV, 7% of their mean size", "signs": "agree"}, "in_rev-vdW-DF2": {"move_off_the_site_Å": 0.23, "height_over_the_clean_face's_outermost_atoms_Å": -3.11, "nearest_neighbours_Å": {"Si": [2.66, 2.67, 2.7, 2.78, 2.79, 2.86], "Rh": [2.74, 2.75, 2.8, 2.83, 3.24]}, "bader_charge_e": 0.49, "largest_move_of_a_film_atom_Å": 0.54, "it_and_its_neighbours_Å": "Sn 0.00 0.00 -3.11; Si 0.11 2.51 -2.25; Si -2.33 -0.55 -4.28; Si 1.24 0.52 -5.45; Rh -1.08 -2.51 -3.32; Rh -0.88 0.86 -0.65; Si -0.90 -1.53 -0.98; Si 2.59 -0.60 -2.26; Rh -2.16 1.77 -3.32; Rh 2.24 1.72 -3.31; Si 1.23 -2.30 -4.27; Rh -1.10 0.89 -6.03"}}], "doubts": ["Some of these results are doubtful; see the notes after them."], "notes_on_the_results": {"doubts": ["The state at 3.3 Å has a whole plane of the film shifted sideways by 0.4 Å, so its energy may depend on the slab's size."]}, "run_times": ["rev-vdW-DF2 single points on a crystal at several volumes in VASP, 3 runs (1 to 8 atoms): 361 to 872 s each on 16 vCPUs (AMD EPYC).", "RPBE single points on a crystal at several volumes in VASP, 3 runs (1 to 8 atoms): 28 to 295 s each on 16 vCPUs (AMD EPYC, Intel Xeon).", "BEEF-vdW single points on a crystal at several volumes in VASP, 3 runs (1 to 8 atoms): 242 to 846 s each on 16 vCPUs (AMD EPYC, Intel Xeon).", "r²SCAN+rVV10 single points on a crystal at several volumes in VASP, 3 runs (1 to 8 atoms): 82 to 819 s each on 16 vCPUs (AMD EPYC).", "a search with the learned potential PET-MAD, 4 runs (64 atoms): 43 to 106 s each on 16 vCPUs (AMD EPYC).", "rev-vdW-DF2 relaxation of a slab in VASP, with the learned potential PET-MAD choosing the steps, 7 runs (64 atoms): 888 to 2,201 s each on 16 vCPUs (AMD EPYC, Intel Xeon).", "rev-vdW-DF2 single point on a slab in VASP, with Bader's charges by critic2, 4 runs (64 atoms): 560 to 821 s each on 16 vCPUs (AMD EPYC, Intel Xeon).", "RPBE, BEEF-vdW and r²SCAN+rVV10 single points on a slab in VASP, 4 runs (64 atoms): 2,163 to 4,676 s each on 16 vCPUs (AMD EPYC, Intel Xeon).", "rev-vdW-DF2 test for spin in VASP, 4 runs (64 atoms): 1,634 to 9,487 s each on 16 vCPUs (AMD EPYC, Intel Xeon)."]}